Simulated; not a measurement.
{"formula": "La3Cu3Ag", "space_group": "C2/m", "property": "plasma frequency and Fermi velocity", "method": {"name": "r²SCAN", "program": "The DFT code and BoltzTraP2 26.3.1", "known_error": "In our tests on 28 metals, its plasma frequencies missed the measured ones by 13% in the median and were mostly too high, most of all in the magnets Fe and FeSn, at 1.7 and 2.6 times the measured."}, "notes": ["BoltzTraP2 interpolated the bands from 4591 irreducible k-points. The sums over the Fermi surface are at 300 K, without spin–orbit coupling. The plasma frequency is Drude's, unscreened. All electrons are taken to have one mean free path λ, which isn't calculated. Correlations that make electrons heavier are left out."], "values": {"plasma_frequency_eV": 2.77, "rms_fermi_velocity_1e5_m_per_s": 3.03, "resistivity_times_mean_free_path_1e-16_ohm_m2": 20.9, "lowest_plasma_frequency_eV": 2.26, "highest_plasma_frequency_eV": 3.46, "resistivity_times_mean_free_path_along_best_axis_1e-16_ohm_m2": 13.9, "resistivity_times_mean_free_path_along_worst_axis_1e-16_ohm_m2": 29.9}, "structure": {"cell": {"a": 10.547, "b": 4.42, "c": 15.241, "beta": 109.35}, "sites": [["La", "4i", 0.0468, 0, 0.3938], ["La", "4i", 0.1143, 0, 0.9245], ["La", "4i", 0.2444, 0, 0.2278], ["Cu", "4i", 0.3778, 0, 0.4561], ["Cu", "4i", 0.409, 0, 0.9222], ["Cu", "4i", 0.4627, 0, 0.7726], ["Ag", "4i", 0.253, 0, 0.6115]], "relaxed_in": "r²SCAN", "starting_structure": "a calculated one from the Alexandria database"}, "ground_state": {"method": "r²SCAN", "program": "dft", "energy_above_hull_meV_per_atom": 41, "magnetic_order": "none"}, "notes_on_the_results": {"notes": ["The plasma frequency is 3.46 eV along b, 2.43 at 4° from the normal to the bc plane and 2.26 at 4° from c, with a root mean square of 2.77. On their own k-mesh, these sums have 0.76 states per eV and atom at the Fermi level.", "The resistivity times λ is 13.9 × 10⁻¹⁶ Ω m² along b, 26.1 at 6° from the normal to the bc plane and 29.9 at 6° from c, with a harmonic mean of 20.9."]}, "run_times": {"this_property": ["r²SCAN single point with band energies, 15 runs (14 atoms, 144 k-points): from 18 s (bands at 64 k-points) to 75 s (bands at 765 k-points) on 16 vCPUs, summing to 13 min.", "BoltzTraP2, band interpolation and Boltzmann transport, 4 runs (14 atoms, 9 bands): from 3 s (64 irreducible k-points) to 10 s (1,564 irreducible k-points) on 4 vCPUs (Intel Xeon), summing to 19 s.", "BoltzTraP2, band interpolation and Boltzmann transport (14 atoms, 9 bands, 4,591 irreducible k-points): 48 s on 32 vCPUs (Intel Xeon).", "Together these used 4.0 vCPU-hours."]}}